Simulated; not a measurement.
{"series": "Loss of OiPr from W(OiPr)Z5 as a radical, in the gas", "what_changes": "the ligand Z, which stays", "about": "These values are gathered from the members' own records, and the series may have further members that aren't given here. A pair of members is compared in the methods that have both. The methods disagree on it if two put it in opposite orders, each by more than any stated margin, and it's otherwise too close to tell if one is within that margin. Signs are counted likewise. A percentage is null where the mean size is within the margin. Agreement between methods doesn't show that they're right.", "quantities": [{"quantity": "the reaction's enthalpy at 298 K, in kJ/mol", "methods_and_checks": ["Single points, in Gaussian bases, on PBE0-D3(BJ) structures, with shared vibrational and spin–orbit terms. CCSD(T) is in a triple-zeta basis, with MP2's correction to quadruple zeta. A member may never have been made. The check that follows covers only the members that are marked as within it. On 30 measured transition metals' bond enthalpies (nearly all to F, Cl or methyl, and none of them to Zr or Hf), ωB97M-V is off by a mean of 18 kJ/mol (4.8%), and passes the marks that were set beforehand."], "members": [{"member": "WF5(OiPr) (Z = F)", "note": "ωB97M-V's reaction energy is 32 kJ/mol below CCSD(T)'s 426 (both electronic), so the main value is unsure.", "ωB97M-V": 373.4, "PBE0-D3(BJ)": 379.8, "r²SCAN-D4": 405.8, "ωB97M(2)": 399.7, "CCSD(T)": 405.3}, {"member": "WCl5(OiPr) (Z = Cl)", "note": "ωB97M-V's reaction energy is 34 kJ/mol below CCSD(T)'s 313 (both electronic), so the main value is unsure. WCl5 has a degenerate ground state, whose spin–orbit lowering (about 13 kJ/mol to first order) is treated only roughly, and may be missed in part or wholly. Every method shares that error.", "ωB97M-V": 258.4, "PBE0-D3(BJ)": 271.0, "r²SCAN-D4": 291.8, "ωB97M(2)": 294.3, "CCSD(T)": 292.6}, {"member": "W(OiPr)6 (Z = OiPr, isopropoxo)", "ωB97M-V": 315.2, "PBE0-D3(BJ)": 308.8, "r²SCAN-D4": 336.6, "ωB97M(2)": 335.9}], "agreement": {"margin": 4.0, "all methods": {"on_each_member's_sign": {"agree": 3, "disagree": 0}, "on_each_pair's_order": {"agree": 3, "disagree": 0}}, "PBE0-D3(BJ) against ωB97M-V": {"on_each_member's_sign": {"agree": 3, "disagree": 0}, "on_each_pair's_order": {"agree": 3, "disagree": 0}, "mean_difference": 4.2, "mean_absolute_difference_as_percent_of_the_mean_size": 2.7, "mean_absolute_difference_in_changes_between_members_as_percent_of_their_mean_size": 16.5}, "r²SCAN-D4 against ωB97M-V": {"on_each_member's_sign": {"agree": 3, "disagree": 0}, "on_each_pair's_order": {"agree": 3, "disagree": 0}, "mean_difference": 29.1, "mean_absolute_difference_as_percent_of_the_mean_size": 9.2, "mean_absolute_difference_in_changes_between_members_as_percent_of_their_mean_size": 10.4}, "ωB97M(2) against ωB97M-V": {"on_each_member's_sign": {"agree": 3, "disagree": 0}, "on_each_pair's_order": {"agree": 3, "disagree": 0}, "mean_difference": 27.6, "mean_absolute_difference_as_percent_of_the_mean_size": 8.8, "mean_absolute_difference_in_changes_between_members_as_percent_of_their_mean_size": 13.2}, "CCSD(T) against ωB97M-V": {"on_each_member's_sign": {"agree": 2, "disagree": 0}, "on_each_pair's_order": {"agree": 1, "disagree": 0}, "mean_difference": 33.1, "mean_absolute_difference_as_percent_of_the_mean_size": 10.5, "mean_absolute_difference_in_changes_between_members_as_percent_of_their_mean_size": 2.0}}}, {"quantity": "the length of the bond that breaks, in Å", "methods_and_checks": ["Relaxed in PBE0-D3(BJ), in the DFT code. On 33 measured gas-phase bond lengths, PBE0-D3(BJ) is off by a mean of 0.009 Å (0.5%), and passes the marks that were set beforehand."], "members": [{"member": "WF5(OiPr) (Z = F)", "PBE0-D3(BJ)": 1.802}, {"member": "WCl5(OiPr) (Z = Cl)", "PBE0-D3(BJ)": 1.801}, {"member": "W(OiPr)6 (Z = OiPr, isopropoxo)", "PBE0-D3(BJ)": 1.917}]}]}